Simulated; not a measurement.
{"formula": "LuNiAl4", "space_group": "Cmcm", "property": "plasma frequency and Fermi velocity", "method": {"name": "r²SCAN", "program": "The DFT code and BoltzTraP2 26.3.1", "known_error": "In our tests on 28 metals, its plasma frequencies missed the measured ones by 13% in the median and were mostly too high, most of all in the magnets Fe and FeSn, at 1.7 and 2.6 times the measured."}, "notes": ["BoltzTraP2 interpolated the bands from 1224 irreducible k-points. The sums over the Fermi surface are at 300 K, without spin–orbit coupling. The plasma frequency is Drude's, unscreened. All electrons are taken to have one mean free path λ, which isn't calculated. Correlations that make electrons heavier are left out."], "structure": {"cell": {"a": 3.997, "b": 15.084, "c": 6.572}, "sites": [["Lu", "4c", 0, 0.3797, 0.25], ["Ni", "4c", 0, 0.7274, 0.25], ["Al", "4a", 0, 0, 0], ["Al", "4c", 0, 0.575, 0.25], ["Al", "8f", 0, 0.1879, 0.0529]], "relaxed_in": "r²SCAN", "starting_structure": "a calculated one from the Materials Project"}, "values": {"plasma_frequency_eV": 4.5, "rms_fermi_velocity_1e5_m_per_s": 6.27, "resistivity_times_mean_free_path_1e-16_ohm_m2": 16.5, "lowest_plasma_frequency_eV": 2.81, "highest_plasma_frequency_eV": 5.39, "resistivity_times_mean_free_path_along_best_axis_1e-16_ohm_m2": 11.9, "resistivity_times_mean_free_path_along_worst_axis_1e-16_ohm_m2": 36.4}, "ground_state": {"method": "r²SCAN", "program": "dft", "energy_above_hull_meV_per_atom": 8, "magnetic_order": "none"}, "notes_on_the_results": {"notes": ["The plasma frequency is 5.39 eV along a, 4.86 along c and 2.81 along b, with a root mean square of 4.50. On their own k-mesh, these sums have 0.33 states per eV and atom at the Fermi level.", "The resistivity times λ is 11.9 × 10⁻¹⁶ Ω m² along a, 14.1 along c and 36.4 along b, with a harmonic mean of 16.5."]}, "run_times": {"this_property": ["r²SCAN single point with band energies, 8 runs (12 atoms, 240 k-points): from 10 s (bands at 80 k-points) to 24 s (bands at 612 k-points) on 16 vCPUs (AMD EPYC), summing to 2.1 min.", "BoltzTraP2, band interpolation and Boltzmann transport, 4 runs (12 atoms, 7 bands): from 7 s (80 irreducible k-points) to 14 s (1,224 irreducible k-points) on 4 vCPUs (AMD EPYC), summing to 36 s.", "Together these used 36 vCPU-minutes."]}}